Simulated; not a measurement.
{"formula": "Yb4Cu2Sn5", "space_group": "Pmmn", "property": "Mössbauer parameters", "of": {"nucleus": "119Sn"}, "method": {"name": "r²SCAN", "program": "dft", "known_error": "In our tests its isomer shifts missed 27 measured ones by 0.12 mm/s on average, and its splittings were typically a quarter off, and too large for tin(II)."}, "notes": ["The parameters are for atoms at rest. Velocities are for the γ ray of 23.87 keV. The splitting has the sign of eQVzz, for the excited level's tabulated quadrupole moment Q of −132 mb (Stone, IAEA, INDC(NDS)-0833, 2021). A site's number counts its element's sites in the structure's order.", "The hyperfine field rests on the calculated magnetic order, leaves out its orbital and dipolar parts, and isn't given as a value. At Sb in Pd₂MnSb it was 15% too large (Phys. Rev. C 13, OSTI 7362589).", "The isomer shift is against CaSnO₃ or SnO₂, from the density at the nucleus by a straight line that is fitted to the measured shifts of 27 sites. How well it ranks similar crystals hasn't been tested.", "Spin–orbit coupling is left out, which can move the gradients at and beside Yb and Sn. In our tests it moved some heavy elements' by next to nothing, and Bi's in Bi₂Se₃ by over half.", "The gradients are those of the magnetic state, whose order, uneven filling of the orbitals or slight distortion can give a site a gradient or an asymmetry that the structure's symmetry forbids.", "The remaining notes are on the crystal's structure and ground state.", "r²SCAN binds trivalent Yb too weakly, by about 0.6 eV for each Yb atom beyond its usual error, and divalent YbCl₂ by 0.4, in our tests against measurement. It also puts Yb's filled 4f levels too high, which narrows the gap of a compound of divalent Yb or closes it."], "caution": "The crystal's structure or ground state is in some doubt; see the notes after the results.", "structure": {"origin_choice": 2, "cell": {"a": 4.447, "b": 13.902, "c": 8.666}, "sites": [["Yb", "2a", 0.25, 0.25, 0.134], ["Yb", "2a", 0.25, 0.25, 0.7], ["Yb", "4e", 0.25, 0.5061, 0.7921], ["Cu", "4e", 0.25, 0.6055, 0.3834], ["Sn", "2b", 0.25, 0.75, 0.5971], ["Sn", "4e", 0.25, 0.0875, 0.4405], ["Sn", "4e", 0.25, 0.6444, 0.0846]], "relaxed_in": "r²SCAN", "starting_structure": "a measured one from the Crystallography Open Database"}, "values": {"sites": {"Sn1": {"isomer_shift_mm_per_s": 2.15, "quadrupole_splitting_mm_per_s": 2.02, "Vzz_1e21_V_per_m2": -23.8, "asymmetry": 0.35, "Vzz_axis": "along c", "contact_hyperfine_field_T": null}, "Sn2": {"isomer_shift_mm_per_s": 1.98, "quadrupole_splitting_mm_per_s": 1.83, "Vzz_1e21_V_per_m2": -21.7, "asymmetry": 0.31, "Vzz_axis": "at 55° to its shortest bond (to Cu)", "contact_hyperfine_field_T": null}, "Sn3": {"isomer_shift_mm_per_s": 1.85, "quadrupole_splitting_mm_per_s": -1.3, "Vzz_1e21_V_per_m2": 15.7, "asymmetry": 0.07, "Vzz_axis": "towards a neighbouring Sn", "contact_hyperfine_field_T": null}}, "mean_isomer_shift_mm_per_s": 1.96}, "ground_state": {"method": "r²SCAN", "program": "dft", "energy_above_hull_meV_per_atom": 0, "magnetic_order": "antiferromagnetic", "kind_of_order_is_decided_in_this_method": false}, "notes_on_the_results": {"notes": ["At Sn1 the calculation gives a contact hyperfine field of size 1.0 T.", "At Sn2 the calculation gives a contact hyperfine field of size 0.1 T.", "At Sn3 the calculation gives a contact hyperfine field of size 0.1 T.", "By Löwdin's projections, Sn1's valence shell holds 1.35 s and 2.73 p electrons, of which the p orbital along the axis of Vzz holds 1.14 electrons, and the two across it 0.80 each on average; Sn2's valence shell holds 1.32 s and 2.93 p electrons, of which the p orbital along the axis of Vzz holds 1.17 electrons, and the two across it 0.88 each on average; Sn3's valence shell holds 1.21 s and 3.02 p electrons, of which the p orbital along the axis of Vzz holds 0.84 electrons, and the two across it 1.09 each on average. These counts move charge from anions to cations, so they compare only between sites with like neighbours, and to about 0.03 electron. In our tests such counts followed large changes of a gradient, but not always those of about 10%. In a few test crystals an s electron was worth about +3.6 mm/s of shift, and a p electron −0.4.", "The remaining notes are on the crystal's structure and ground state.", "The magnetic order is undecided, since the lowest states are too close to rank with confidence. DFT often gives a metal weak moments that the real one lacks, so this one's may not be real.", "Spin–orbit coupling takes the ground state's density of states at the Fermi level from 1.01 to 3.28 per eV per atom. So large a change may come from a sharp peak, and is then unreliable.", "Spin–orbit coupling takes the ground state's largest spin moment from 0.28 to 0.12 μB."]}, "run_times": {"this_property": ["r²SCAN single point with electric field gradients, with its SCF unconverged (44 atoms, 100 k-points, spin-polarised): 46 min on 16 vCPUs (AMD EPYC).", "r²SCAN single point with electric field gradients (44 atoms, 100 k-points, spin-polarised): 35 min on 16 vCPUs (AMD EPYC).", "r²SCAN single point with electric field gradients, 2 runs (44 atoms, 75 k-points, spin-polarised): 5.8 to 71 min each on 32 vCPUs (Intel Xeon).", "r²SCAN single point, with its SCF unconverged (44 atoms, 90 k-points, spin-polarised): 15 min on 16 vCPUs (AMD EPYC).", "r²SCAN single point (44 atoms, 90 k-points, spin-polarised): 2.7 h on 32 vCPUs (Intel Xeon).", "Together these used 154 vCPU-hours."]}}